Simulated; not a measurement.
{"formula": "Ba8As5O", "space_group": "I-4", "property": "electric field gradients and quadrupole couplings", "method": {"name": "r²SCAN+rVV10", "program": "dft", "known_error": "In our tests on 74 crystals, 83 quadrupole couplings of various elements lay typically 10% from the measured ones, and within 25% four times in five, though small ones can be far off."}, "notes": ["The gradients are for atoms at rest. Vzz is the tensor's principal value of largest size. A coupling is the size of eQVzz/h, for the isotope's tabulated quadrupole moment Q (Stone, IAEA, INDC(NDS)-0833, 2021). A site's number counts its element's sites in the structure's order."], "caution": "Some of these results are doubtful; see the notes after them.", "values": {"sites": {"Ba1": {"Vzz_1e21_V_per_m2": 6.77, "asymmetry": 0.34, "isotope": "137Ba", "quadrupole_coupling_size_MHz": 38.6, "highest_NQR_line_MHz": 19.7}, "Ba2": {"Vzz_1e21_V_per_m2": 11.4, "asymmetry": 0.45, "isotope": "137Ba", "quadrupole_coupling_size_MHz": 65.2, "highest_NQR_line_MHz": 33.7}, "As1": {"Vzz_1e21_V_per_m2": 3.11, "asymmetry": 0.0, "Vzz_axis": "along c", "isotope": "75As", "quadrupole_coupling_size_MHz": 23.4, "highest_NQR_line_MHz": 11.7}, "As2": {"Vzz_1e21_V_per_m2": 5.35, "asymmetry": 0.32, "Vzz_axis": "at right angles to c", "isotope": "75As", "quadrupole_coupling_size_MHz": 40.2, "highest_NQR_line_MHz": 20.5}, "O": {"Vzz_1e21_V_per_m2": 3.2, "asymmetry": 0.0, "isotope": "17O", "quadrupole_coupling_size_MHz": 1.98, "highest_NQR_line_MHz": 0.594}}}, "structure": {"cell": {"a": 9.659, "c": 10.015}, "sites": [["Ba", "8g", 0.0555, 0.2163, 0.2991], ["Ba", "8g", 0.0774, 0.3164, 0.9297], ["As", "2a", 0, 0, 0], ["As", "8g", 0.1288, 0.2524, 0.6171], ["O", "2c", 0, 0.5, 0.25]], "relaxed_in": "r²SCAN+rVV10", "starting_structure": "a calculated one from the Alexandria database"}, "ground_state": {"method": "r²SCAN+rVV10", "program": "dft", "energy_above_hull_meV_per_atom": 115, "magnetic_order": "none"}, "notes_on_the_results": {"notes": ["By Löwdin's projections, As1's p orbital along the axis of Vzz holds 1.32 electrons, and the two across it 1.30 each on average; As2's p orbital along the axis of Vzz holds 1.29 electrons, and the two across it 1.33 each on average. These counts move charge from anions to cations, so they compare only between sites with like neighbours, and to about 0.03 electron. In our tests an imbalance of under 0.2 electron followed the gradient poorly.", "At Ba1, Ba2 and O, a coarser mesh of k-points may change the gradient by up to a quarter, or by 0.04 × 10²¹ V/m² where it is small.", "The remaining notes are on the crystal's structure and ground state.", "The ground state's Fermi level lies about 0.3 eV below a gap of about 1.1 eV, with 1 hole between them for every 14 atoms."]}, "run_times": {"this_property": ["r²SCAN+rVV10 single point with electric field gradients, 2 runs (14 atoms): 24 s (192 k-points) and 40 s (500 k-points) on 16 vCPUs (AMD EPYC).", "r²SCAN+rVV10 single point (14 atoms, 192 k-points): 57 s on 16 vCPUs (Intel Xeon).", "Together these used 32 vCPU-minutes."]}}